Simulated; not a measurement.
{"formula": "La2FePtO6", "space_group": "P-1", "property": "band gap", "method": {"name": "HSE06, without phonons or spin–orbit coupling, but for the values that name the coupling", "program": "dft", "known_error": "In our tests on 44 magnetic insulators of 3d metals, HSE06 missed the measured gap, mostly an edge of absorption, by 0.7 eV on average, and was usually too wide."}, "notes": ["Whether the gap is direct is judged in the zone of the magnetic cell, which is twice as large as the crystal's primitive cell and folds its bands.", "That is with the moments along c, and is only an estimate, since a magnet's band edges may be other states in the two methods.", "The remaining notes are on the crystal's structure and ground state.", "r²SCAN+U can choose the wrong magnetic order, or give one to a crystal that really has none."], "values": {"band_gap_eV": 2.16, "gap_type": "indirect, but nearly direct", "least_direct_gap_eV": 2.17, "band_gap_with_spin_orbit_eV": 2.21, "sizes_of_the_largest_moments_within_atomic_spheres_μB": {"Fe": 3.36}}, "structure": {"cell": {"a": 5.555, "b": 5.676, "c": 5.589, "alpha": 119.85, "beta": 118, "gamma": 91.24}, "sites": [["La", "2i", 0.246, 0.7603, 0.4983], ["Fe", "1a", 0, 0, 0], ["Pt", "1e", 0.5, 0.5, 0], ["O", "2i", 0.1872, 0.2073, 0.8951], ["O", "2i", 0.2464, 0.3513, 0.5144], ["O", "2i", 0.3238, 0.815, 0.1184]], "relaxed_in": "r²SCAN+U (U = 2.5 eV on Fe)", "starting_structure": "a calculated one from the Alexandria database"}, "ground_state": {"method": "r²SCAN+U", "program": "dft", "energy_above_hull_meV_per_atom": 82, "band_gap_eV": 1.51, "band_gap_with_spin_orbit_eV": 1.56, "magnetic_order": "antiferromagnetic"}, "notes_on_the_results": {"notes": ["The gap with spin–orbit coupling is HSE06's, plus the 0.05 eV that the coupling adds to the gap in r²SCAN+U on this structure."]}, "run_times": {"this_property": ["HSE06 single point with band energies (20 atoms, 32 k-points, bands at 3 k-points, spin-polarised): 1.8 min on 16 vCPUs (AMD EPYC)."]}}